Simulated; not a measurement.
{"material": "amorphous HfO₂", "defect": "F in place of O", "method": "These results are calculated by density functional theory, in the hybrid HSE06 unless a key names another functional. The film is modelled by 6 periodic cells, with no surface, which were chosen from 12 for a low energy and a wide gap. First the learned potential PET-MAD-S 1.6 quenched them from the melt at about 70 K/ps, with springs to keep hot anions from pairing. r²SCAN then aged each by keeping whichever of over 100 local disturbances lowered it, and r²SCAN+rVV10 relaxed it to zero stress. Plain r²SCAN then relaxed its atoms once more. Each site is a random O atom of a cell. The film only relaxes about the defect, and isn't melted or annealed with it, so an impurity that was there during growth may be bonded otherwise. Our plane-wave PAW DFT code relaxed each charge at fixed volume and spin, first in r²SCAN (500 eV) from distorted starts and from the neighbouring charges' structures, and then in HSE06 (450 eV) from the best of those, at Γ. Spin–orbit coupling and zero-point motion are left out. Charged cells have Kumagai and Oba's correction, and vertical levels that of Gake et al., both in our own code, with the film's dielectric constants from perturbation theory in r²SCAN, at Γ in one to three of its cells.", "known_error": "In our tests, mostly on vacancies, H and main-group guests in oxides and nitrides, a site's thermodynamic level in HSE06 moved by 0.05 eV in VASP at the same structures (root mean square), by 0.2 in a cell four times as large, and by 0.2 with 60% more starts, which moved a mean of six sites by 0.1. Most hardly moved, and a few by 1 eV or more. Those starts moved HSE06's vertical levels by 0.4 eV, and formation energies in both HSE06 and r²SCAN by 0.2, apart from two sites in Si₃N₄. Where we compared them, HSE06's gaps of such cells lay from about 1.5 eV under measured ones (SiO₂ and AlN) to about 1 over (Nb₂O₅), so whether a level near an edge is in a real film's gap isn't settled.", "check_against_measurements": "In HSE06, eleven vertical levels in amorphous oxides were 0.9 eV from measured absorption, photoemission and detrapping energies (root mean square), which misses our bar of 0.6, though an absorption also has the attraction that these leave out. The error in a change was 1.2 eV, against 2.1 for predicting none. HSE06's thermodynamic levels in two silicate glasses failed against redox potentials in melts: under 80% of pairs were in order, and changes were worse than predicting none. A melt compensates each charge and these cells don't, and the errors follow the defect's charge, by about 1 eV for each unit.", "definitions": "A level is the Fermi level at which two relaxed charges are equal in energy, whatever barrier lies between them. A vertical level keeps the atoms of its first charge, and has no attraction between electron and hole. Each method's edges are its own highest filled and lowest empty levels of the same cell with nothing added. They can be tail states, and they and the film's own traps can lie on the miscoordinated atoms that a fast quench leaves. U is the level at which a charge gains an electron less that at which it loses one. It is given only at sites where every carrier is on or beside the defect, so its mean needn't be the difference of the mean levels. A carrier counts as spread if under about half of it lies in a sphere of 15 atoms' volume. So small a cell can't hold a shallow, hydrogen-like state. A state with no unpaired electron is spin-restricted. Each method has its own state of each charge, which is the lowest that it found, except that one with a spread carrier has to be 0.7 eV lower to count, and one with a carrier trapped elsewhere 0.5 eV. Charges that weren't tried can be lower, as the film itself can trap further carriers. A bond is any contact within 0.45 Å of the covalent radii's sum that no third atom bridges at over 80°. Formation energies have the Fermi level at the method's own valence edge, and exchange atoms with F₂ molecules and O₂ molecules. They leave out what the glass itself gained, where undoing the defect shows a gain. An atom's spin or share is that in its Voronoi cell.", "charges_tried": ["+1", "0", "−1"], "site": "4 of 6", "place_angstrom": [5.39, 2.95, 4.89], "bonds_of_the_O_that_was_there_in_r2scan": "Hf at 2.03, Hf at 2.07, Hf at 2.14 Å", "the_host_cells_atoms_by_number_of_bonds_in_r2scan": {"Hf": {"5": 1, "6": 12, "7": 23}, "O": {"2": 1, "3": 48, "4": 23}}, "structure_before_relaxing_made_from_the_r2scan_host": {"lattice_angstrom": [[10.731, 0.354, -0.204], [0.352, 11.184, -0.263], [-0.196, -0.263, 11.079]], "positions_angstrom": {"Hf1": [8.15, 4.39, 10.36], "Hf2": [6.52, 8.17, 0.96], "Hf3": [5.05, 9.75, 4.28], "Hf4": [5.68, 4.62, 1.51], "Hf5": [9.13, 2.59, 6.93], "Hf6": [9.93, 0.0, 9.22], "Hf7": [9.82, 0.9, 3.98], "Hf8": [9.76, 9.43, 1.29], "Hf9": [4.0, 7.22, 2.78], "Hf10": [4.37, 0.43, 7.4], "Hf11": [1.1, 4.89, 3.71], "Hf12": [6.21, 9.71, 9.57], "Hf13": [2.88, 9.16, 7.96], "Hf14": [6.88, 1.65, 9.15], "Hf15": [8.8, 4.62, 2.67], "Hf16": [0.75, 5.02, 8.54], "Hf17": [2.84, 2.95, 1.49], "Hf18": [4.22, 3.53, 9.6], "Hf19": [8.93, 1.56, 1.19], "Hf20": [5.09, 0.73, 1.25], "Hf21": [7.72, 10.66, 6.11], "Hf22": [0.79, 6.07, 0.69], "Hf23": [3.02, 6.62, 5.92], "Hf24": [1.5, 8.84, 3.81], "Hf25": [3.48, 6.77, 10.52], "Hf26": [1.32, 0.41, 6.57], "Hf27": [8.81, 7.66, 9.38], "Hf28": [3.44, 3.35, 5.3], "Hf29": [8.58, 8.11, 4.08], "Hf30": [6.67, 1.88, 3.67], "Hf31": [6.2, 4.93, 4.94], "Hf32": [9.03, 5.56, 6.01], "Hf33": [1.25, 0.03, 1.23], "Hf34": [10.7, 8.42, 6.75], "Hf35": [1.67, 1.64, 9.66], "Hf36": [5.88, 6.75, 8.15], "O37": [5.63, 9.95, 0.49], "O38": [5.1, 6.67, 1.01], "O39": [7.47, 6.11, 9.5], "O40": [10.81, 1.42, 2.28], "O41": [2.19, 3.48, 8.79], "O42": [7.95, 0.95, 5.09], "O43": [9.07, 11.05, 2.36], "O44": [10.54, 1.93, 5.62], "O45": [8.76, 2.49, 3.21], "O46": [7.03, 6.04, 6.59], "O47": [2.13, 6.72, 3.82], "O48": [0.91, 9.97, 7.49], "O49": [4.83, 2.74, 2.04], "O50": [7.5, 5.55, 1.09], "O51": [7.88, 6.13, 4.14], "O52": [3.53, 10.28, 5.97], "O53": [2.49, 0.38, 8.3], "O54": [5.38, 7.78, 9.98], "O55": [5.5, 0.1, 5.78], "O56": [1.67, 4.58, 1.75], "O57": [1.22, 2.21, 0.44], "O58": [6.34, -0.13, 8.14], "O59": [2.55, 7.16, 1.2], "O60": [5.06, 2.26, 8.2], "O61": [8.18, 8.28, 2.1], "O62": [4.12, 7.58, 7.42], "O63": [6.98, 1.55, 1.65], "O64": [10.22, 4.3, 7.11], "O65": [2.44, 3.2, 3.6], "O66": [2.91, 1.73, 6.24], "O67": [9.73, 9.28, 8.5], "O68": [1.78, 5.71, 10.11], "O69": [10.23, 11.03, 0.0], "O70": [3.05, 0.75, 1.72], "O71": [9.72, 6.76, 7.74], "O72": [7.91, 3.78, 5.74], "O73": [10.1, 5.19, 10.02], "O74": [3.5, 1.85, 10.62], "O75": [8.49, 0.78, 7.7], "O76": [9.36, 9.54, 5.64], "O77": [4.84, 5.41, 3.28], "O78": [4.58, 10.01, 8.48], "O79": [1.73, 8.3, 5.84], "O80": [1.09, 10.66, 4.57], "O81": [3.34, 9.27, 3.18], "O82": [6.86, 3.97, 3.11], "O83": [3.91, 4.5, 0.41], "O84": [5.89, 0.49, 10.49], "O85": [5.64, 8.46, 2.71], "O86": [1.08, 9.51, 1.84], "O87": [10.1, 4.61, 4.29], "O88": [6.19, 3.38, 10.49], "O89": [7.15, 8.39, 8.21], "O90": [10.33, 7.99, -0.09], "O91": [2.65, 8.36, 9.71], "O92": [4.42, 7.64, 4.81], "O93": [6.98, 9.12, 4.89], "O94": [10.78, 1.75, 8.21], "O95": [1.06, -0.29, 10.27], "O96": [4.49, 5.06, 6.08], "O97": [8.91, 12.51, 9.95], "O98": [8.02, 9.16, -0.31], "O99": [4.52, 5.47, 9.13], "O100": [-0.42, 8.39, 3.39], "O101": [1.52, 6.6, 7.56], "O102": [5.43, 0.21, 3.24], "O103": [2.0, 4.79, 5.6], "O104": [8.94, 3.34, 11.97], "O105": [10.29, 6.02, 2.15], "O106": [8.04, 3.32, 8.59], "O107": [10.03, 7.14, 5.25], "F108": [5.39, 2.95, 4.89]}}, "gap_in_hse06_ev": 5.55, "gap_in_r2scan_ev": 4.42, "levels": [{"charges": "+1/0", "above_valence_edge_in_hse06_ev": 4.73, "below_conduction_edge_in_hse06_ev": 0.82, "above_valence_edge_in_r2scan_ev": 3.88, "notes_on_hse06": ["Here a carrier lies mainly on the film's atoms beyond the defect's first neighbours at charge 0, in a trap that the film has anyway or that the defect made."]}, {"charges": "0/−1", "above_valence_edge_in_hse06_ev": 5.04, "below_conduction_edge_in_hse06_ev": 0.51, "above_valence_edge_in_r2scan_ev": 4.26, "notes_on_hse06": ["Here a carrier lies mainly on the film's atoms beyond the defect's first neighbours at charge 0 and −1, in a trap that the film has anyway or that the defect made."]}], "states_in_hse06": [{"charge": "+1", "unpaired_electrons": 0, "lowest_of_the_charges_tried_at_fermi_levels": "below 4.73 eV", "formation_energy_in_hse06_ev": -3.42, "formation_energy_in_r2scan_ev": -2.62, "correction_included_in_hse06_ev": 0.09, "bonds_of_the_added_F": "Hf at 2.08, Hf at 2.10 Å", "unpaired_electrons_tried_in_either_method": [0], "starts": {"HSE06": 1, "r²SCAN": 8}, "largest_force_ev_per_angstrom": 0.039, "relaxed_positions_of_atoms_that_moved_over_0.15_angstrom": {"Hf3": [5.14, 9.94, 4.16], "Hf28": [3.29, 3.29, 5.28], "Hf31": [5.93, 5.45, 4.8], "O77": [4.61, 5.27, 3.11], "O81": [3.38, 9.13, 3.41], "O82": [6.76, 4.06, 3.24], "O92": [4.69, 7.08, 4.78], "O96": [4.42, 4.84, 6.04], "F108": [5.24, 2.73, 4.84]}}, {"charge": "0", "unpaired_electrons": 1, "carriers": "some trapped elsewhere in the film", "lowest_of_the_charges_tried_at_fermi_levels": "above 4.73 eV and below 5.04 eV", "formation_energy_in_hse06_ev": 1.31, "formation_energy_in_r2scan_ev": 1.26, "bonds_of_the_added_F": "Hf at 2.08, Hf at 2.11, Hf at 2.61 Å", "atoms_with_most_spin": [{"atom": "Hf14", "spin": 0.29, "from_the_added_atom_angstrom": 4.7, "bonds": "O at 2.06, O at 2.08, O at 2.08, O at 2.14, O at 2.15, O at 2.34, O at 2.58 Å"}, {"atom": "Hf5", "spin": 0.24, "from_the_added_atom_angstrom": 4.2, "bonds": "O at 2.05, O at 2.09, O at 2.10, O at 2.10, O at 2.13, O at 2.50, O at 2.53 Å"}], "other_minima": [{"uncorrected_energy_over_this_in_hse06_ev": 0.22, "unpaired_electrons": 1}, {"uncorrected_energy_over_this_in_hse06_ev": 0.48, "unpaired_electrons": 1}], "unpaired_electrons_tried_in_either_method": [1], "starts": {"HSE06": 4, "r²SCAN": 12}, "largest_force_ev_per_angstrom": 0.011, "relaxed_positions_of_atoms_that_moved_over_0.15_angstrom": {"Hf3": [5.17, 9.96, 4.19], "Hf5": [8.92, 2.57, 6.87], "Hf13": [2.96, 9.13, 7.83], "Hf23": [3.01, 6.46, 5.95], "Hf26": [1.16, 0.48, 6.71], "Hf28": [3.27, 3.25, 5.29], "Hf31": [5.98, 5.32, 4.84], "O42": [8.06, 1.06, 5.07], "O52": [3.86, 10.11, 5.93], "O55": [5.6, 0.33, 5.71], "O66": [2.84, 1.59, 6.19], "O67": [9.84, 9.19, 8.58], "O75": [8.75, 0.59, 7.66], "O77": [4.63, 5.24, 3.12], "O79": [1.84, 8.25, 5.93], "O81": [3.39, 9.12, 3.43], "O86": [1.14, 9.59, 1.99], "O91": [2.66, 8.29, 9.57], "O92": [4.7, 7.0, 4.8], "O96": [4.41, 4.79, 6.08], "O101": [1.47, 6.43, 7.51], "F108": [5.23, 2.82, 4.77]}}, {"charge": "−1", "unpaired_electrons": 0, "carriers": "some trapped elsewhere in the film", "lowest_of_the_charges_tried_at_fermi_levels": "above 5.04 eV", "formation_energy_in_hse06_ev": 6.34, "formation_energy_in_r2scan_ev": 5.51, "correction_included_in_hse06_ev": 0.15, "bonds_of_the_added_F": "Hf at 2.08, Hf at 2.12, Hf at 2.58 Å", "trapped_pairs": [{"what": "a pair of electrons", "mainly_on": [{"atom": "Hf14", "share": 0.25, "from_the_added_atom_angstrom": 4.7, "bonds": "O at 2.08, O at 2.09, O at 2.11, O at 2.12, O at 2.15, O at 2.32 Å"}, {"atom": "Hf5", "share": 0.25, "from_the_added_atom_angstrom": 4.3, "bonds": "O at 2.09, O at 2.10, O at 2.15, O at 2.16, O at 2.17, O at 2.49, O at 2.57 Å"}, {"atom": "Hf21", "share": 0.1, "from_the_added_atom_angstrom": 4.2, "bonds": "O at 2.03, O at 2.05, O at 2.06, O at 2.13, O at 2.13, O at 2.20 Å"}]}], "other_minima": [{"uncorrected_energy_over_this_in_hse06_ev": 0.19, "unpaired_electrons": 2}], "unpaired_electrons_tried_in_either_method": [0, 2], "starts": {"HSE06": 2, "r²SCAN": 16}, "largest_force_ev_per_angstrom": 0.022, "relaxed_positions_of_atoms_that_moved_over_0.15_angstrom": {"Hf3": [5.2, 9.96, 4.21], "Hf5": [8.86, 2.5, 6.89], "Hf7": [9.91, 1.08, 3.96], "Hf13": [2.99, 9.12, 7.81], "Hf14": [6.82, 1.76, 9.04], "Hf21": [7.83, 10.86, 6.15], "Hf23": [3.01, 6.43, 5.95], "Hf26": [1.07, 0.48, 6.75], "Hf28": [3.24, 3.21, 5.3], "Hf31": [5.98, 5.27, 4.85], "Hf35": [1.79, 1.53, 9.68], "O42": [8.07, 1.06, 5.01], "O44": [10.53, 2.08, 5.6], "O48": [1.01, 9.86, 7.53], "O52": [3.94, 10.05, 5.94], "O55": [5.59, 0.35, 5.71], "O62": [4.15, 7.45, 7.34], "O66": [2.8, 1.55, 6.16], "O67": [9.87, 9.17, 8.59], "O72": [7.77, 3.82, 5.69], "O73": [10.03, 5.33, 10.05], "O75": [9.11, 0.42, 7.4], "O76": [9.34, 9.41, 5.72], "O77": [4.63, 5.24, 3.11], "O79": [1.86, 8.23, 5.93], "O80": [1.0, 10.65, 4.72], "O81": [3.4, 9.11, 3.45], "O86": [1.14, 9.6, 2.01], "O91": [2.67, 8.29, 9.56], "O92": [4.7, 6.97, 4.81], "O93": [7.01, 9.28, 4.87], "O96": [4.39, 4.75, 6.08], "O97": [8.86, 12.34, 9.82], "O101": [1.48, 6.4, 7.5], "O103": [1.91, 4.66, 5.59], "F108": [5.21, 2.82, 4.73]}}]}